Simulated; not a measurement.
{"material": "amorphous Ta₅₀Ir₅₀", "nominal_atomic_percent": {"Ir": 50, "Ta": 50}, "how_its_cells_were_made": "The learned potential PET-MAD-S 1.6 cooled 6 melts of about 100 atoms (starting temperature 2700 to 3200 K) at 21 to 25 K/ps, with its pressure corrected to DFT's, to 45% of their starting temperature, and then to 300 K in a few ps. VASP, in r²SCAN at one k-point, without spin, then relaxed each glass's atoms and volume at 0 K. So fast a quench leaves more disorder than a real glass has, and the composition may really crystallise or unmix.", "cell": "Number 2 of 6. One cell's values scatter about the glass's.", "atoms_in_the_cell": {"Ir": 50, "Ta": 50}, "structure": {"method": "A learned potential's quench, relaxed in r²SCAN by VASP.", "cubic_cell_side_angstrom": 11.845, "positions_angstrom": {"Ir": [[5.9, 8.2, 8.66], [11.82, 10.85, 10.79], [4.25, 8.26, 2.06], [8.21, 8.14, 3.91], [2.43, 0.16, 10.48], [7.42, 9.75, 10.21], [3.09, 1.26, 2.65], [9.24, 10.08, 2.55], [1.45, 2.77, 7.1], [10.18, 0.71, 1.52], [0.02, 5.06, 2.53], [11.74, 5.99, 5.23], [0.34, 5.14, 10.7], [4.4, 1.73, 9.09], [9.93, 8.66, 10.51], [5.87, 6.57, 0.61], [3.87, 3.92, 10.78], [6.22, 1.55, 4.84], [1.44, 0.99, 4.89], [6.14, 2.77, 7.32], [5.88, 1.34, 2.14], [8.55, 8.29, 8.17], [7.73, 5.59, 5.18], [2.03, 3.55, 3.55], [10.98, 7.75, 2.99], [2.45, 5.87, 9.31], [9.84, 4.75, 6.92], [10.47, 6.46, 0.51], [10.52, 1.99, 7.05], [5.28, 0.28, 7.02], [8.89, 4.38, 10.56], [10.38, 0.99, 4.55], [2.16, 10.18, 5.52], [3.26, 8.34, 9.46], [7.97, 5.07, 1.11], [6.49, 10.46, 5.01], [0.52, 1.8, 11.65], [3.26, 6.33, 0.09], [1.1, 11.46, 1.34], [1.12, 7.36, 1.19], [1.69, 7.02, 3.84], [4.62, 3.38, 3.32], [3.83, 10.93, 1.3], [0.23, 0.82, 8.88], [11.25, 8.69, 7.93], [11.64, 8.87, 5.21], [9.73, 3.07, 2.95], [6.26, 11.34, 0.17], [2.55, 5.05, 5.71], [4.26, 6.73, 7.17]], "Ta": [[7.14, 0.7, 9.59], [10.57, 3.67, 0.56], [5.38, 4.05, 0.95], [6.56, 7.96, 6.0], [4.99, 6.15, 9.9], [8.17, 0.51, 3.3], [4.54, 1.39, 11.68], [2.36, 9.39, 11.68], [7.16, 5.62, 7.93], [1.47, 10.11, 8.74], [0.42, 1.95, 2.49], [8.51, 2.9, 8.4], [2.64, 0.36, 7.32], [11.24, 9.29, 0.9], [0.56, 7.66, 10.16], [11.6, 3.43, 5.02], [6.17, 9.92, 2.47], [7.01, 10.36, 7.69], [6.25, 6.68, 3.18], [10.03, 6.24, 9.1], [2.04, 9.41, 2.89], [3.66, 2.33, 5.53], [11.16, 3.37, 9.2], [7.19, 3.52, 3.06], [5.28, 5.0, 5.39], [3.99, 4.21, 7.91], [11.65, 11.4, 6.52], [6.38, 3.58, 10.01], [9.38, 5.71, 3.13], [7.7, 6.85, 10.5], [4.62, 10.89, 9.64], [5.3, 8.84, 11.42], [4.13, 9.6, 7.07], [1.97, 2.74, 9.67], [1.72, 7.69, 6.76], [4.1, 11.47, 4.32], [3.46, 5.66, 2.68], [0.63, 5.25, 7.65], [8.85, 10.97, 0.05], [9.66, 7.2, 6.13], [9.91, 1.36, 10.56], [8.42, 3.13, 5.43], [9.75, 10.84, 8.81], [11.63, 10.9, 3.51], [1.82, 4.05, 0.72], [8.25, 0.6, 6.52], [3.99, 7.83, 4.71], [7.72, 2.0, 0.43], [8.38, 7.96, 1.12], [9.29, 10.06, 5.59]]}}, "density": {"method": "The volume that VASP's r²SCAN gave after the learned potential's quench.", "known_error": "Against 31 measured amorphous metals it was 3% high on average, and its root-mean-square error in a change was 9%.", "g_per_cm3": 18.6}, "resistivity": {"method": "Calculated by the Kubo–Greenwood formula, in r²SCAN without spin, by our plane-wave PAW DFT code, at 500 eV on a shifted 3×3×3 mesh. The formula's delta function is broadened to a half-width of 0.1 eV at 1/e of its height. The conductivity is averaged over the axes. The structure is VASP's relaxed one, with no thermal motion, so the temperature enters only by the Fermi function. Spin–orbit coupling, localisation beyond the cell, and a real sample's impurities, voids and surfaces are left out.", "known_error": "It narrowly missed our bar on 93 measured amorphous metals with under 40% of Mn, Fe and Co. It was about 10% low on average, and the root-mean-square error of the logarithm was 26% (32% among films), against 53% for one constant. By a split made afterwards, the 71 that are based on transition metals give 21% against 28%, with 83% of clearly different pairs in the right order, where our bar is 85%. All ten that measure over 300 µΩ cm came out at 0.4 to 0.7 of that. Only one of the 93 held nitrogen, and none was a boride or phosphide of an early transition metal.", "cautions": ["Some of these results are doubtful; see the notes after them."], "at_300_k_microohm_cm": 184.0, "at_other_broadenings_microohm_cm": {"0.05 eV": 203.0, "0.2 eV": 186.0, "0.4 eV": 177.0}, "notes_on_the_results": {"cautions": ["In this cell, Bragg reflections are stronger than in most of our glasses, and such partial order can lower the resistivity.", "Among the checked alloys that were calculated at 100 to 200 µΩ cm, one constant did as well as this method (22%), so a small difference from another such alloy may not be real."]}}, "density_of_states": {"method": "Our sums over the same levels, in r²SCAN without spin, by our plane-wave PAW DFT code, each broadened by exp(−x²/s²) with s = 0.15 eV, and counting both spins.", "known_error": "It wasn't checked against measurements. A measured Sommerfeld coefficient is larger than the bare one, by the electrons' coupling to vibrations and spins.", "at_the_fermi_level_per_ev_and_atom": 0.63}, "run_times": ["r²SCAN ground state and Kubo–Greenwood sums in our DFT code (100 atoms): 435 s on 16 vCPUs (AMD EPYC)."]}